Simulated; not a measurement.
{"formula": "KLiSe", "space_group": "P4/nmm", "property": "vacancy", "of": {"defect": "K vacancy", "charge": 0}, "method": {"name": "r²SCAN supercell, relaxed in a fixed cell", "program": "dft", "known_error": "In 25 pure metals the vacancy's energy was 0.3 eV from the measured one on average and up to 1.1 eV off, and five vacancies other than O's in compounds with a gap were 0.2 to 1.1 eV too low; no alloy or metallic compound was checked, and of magnetic compounds only two oxides, whose O vacancies were 0.3 and 0.9 eV too high."}, "notes": ["It is in a supercell of 60 atoms that repeats every 12.4 Å.", "In the compound the chemical potential of K is at most its element's, and wherever it is lower, the vacancy costs less by as much.", "This functional tends to spread holes that may really be localised, with a distortion and a deep level, and no starting structure was made to localise a single one.", "Only the neutral defect was calculated, though in a crystal with a gap a charged one may cost less.", "The remaining notes are on the crystal's structure and ground state.", "The gap in r²SCAN is typically 20 to 30% too narrow, by our tests."], "caution": "Some of these results are doubtful; see the notes after them.", "structure": {"origin_choice": 2, "cell": {"a": 4.498, "c": 7.227}, "sites": [["K", "2c", 0.25, 0.25, 0.3387], ["Li", "2a", 0.75, 0.25, 0], ["Se", "2c", 0.25, 0.25, 0.8076]], "relaxed_in": "r²SCAN", "starting_structure": "a measured one from the Crystallography Open Database"}, "values": {"formation_energy_with_its_atom_put_in_its_element_eV": 3.01, "the_same_with_no_atom_moved_eV": 3.33, "element_as": "bcc K (space group Im-3m)", "change_of_net_moment_muB": null}, "ground_state": {"method": "r²SCAN", "program": "dft", "energy_above_hull_meV_per_atom": 0, "magnetic_order": "none"}, "notes_on_the_results": {"notes": ["Relaxing moves the nearest atoms: 4 Li by 0.18 Å inwards; 6 Se by up to 0.19 Å outwards; 4 K by 0.19 Å inwards.", "It has no moment in this cell, where both spins share an odd number of electrons equally, though a lone vacancy would have at least one unpaired. The crystal's gap in r²SCAN is 3.22 eV, and the vacancy leaves 1.0 holes in the valence band or near it. Electrons or holes crowd the band of so small a cell, and an estimate of that, 0.03 eV, has been taken off the energy.", "A learned potential (PET-OMat) gave DFT its first guess, and found no other low minimum by pushing the atoms around this vacancy.", "The remaining notes are on the crystal's structure and ground state.", "Learned potentials relaxed some other structures of this formula and put them higher, and DFT didn't calculate them, so one may still be lower."]}, "run_times": {"this_property": ["The learned potential PET-OMat, relaxations of a supercell with a vacancy (59 atoms, 1 defect position): 37 s on 16 vCPUs (AMD EPYC).", "r²SCAN relaxation in a fixed cell, 2 runs (4 k-points, 3 steps): 10 s (59 atoms) and 20 s (60 atoms) on 16 vCPUs (AMD EPYC).", "r²SCAN single point, 3 runs (59 atoms): from 23 s (4 k-points, spin-polarised) to 24 s (16 k-points) on 16 vCPUs (AMD EPYC), summing to 70 s.", "r²SCAN single point, 3 runs: from 2 s (6 atoms, 40 k-points) to 31 s (59 atoms, 4 k-points) on 4 vCPUs (AMD EPYC), summing to 37 s.", "Together these used 39 vCPU-minutes.", "Its runs, timed or not, include those on the perfect crystal, but not any shared ones behind its element's energy."]}}